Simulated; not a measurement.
{"formula": "Na2CeF6", "space_group": "P321", "property": "refractive index and optical absorption", "method": {"name": "r²SCAN by independent particles, moved to HSE06's gap, without excitons, local fields, phonons or spin–orbit coupling", "program": "dft", "known_error": "In our tests on 54 crystals with direct gaps over 1.2 eV, it missed the refractive index measured below the gap by 3% on average, while Abbe numbers were about a quarter too high, and absorption near the edge was often only half the measured."}, "notes": ["r²SCAN misplaces the f levels of Ce, so the transitions from or to them are unreliable.", "The onsets share the error of HSE06's gap. In our three tests on gaps that end in an empty f level, HSE06 without spin–orbit coupling lay 0 to 1.1 eV above the measured optical gap.", "Coordinates of k are in the reciprocal axes of the conventional cell.", "The remaining notes are on the crystal's structure and ground state.", "The gap of a halide in r²SCAN is typically 25 to 35% too narrow, by our tests."], "caution": "Some of these results are doubtful; see the notes after them.", "structure": {"cell": {"a": 5.916, "c": 3.707}, "sites": [["Na", "2d", "1/3", "2/3", 0.4408], ["Ce", "1a", 0, 0, 0], ["F", "3e", 0.6281, 0, 0], ["F", "3f", 0.2521, 0, 0.5]], "relaxed_in": "r²SCAN", "starting_structure": "a calculated one from the Materials Project"}, "values": {"refractive_index_at_long_wavelengths": 1.61, "electronic_permittivity": 2.6, "refractive_index_at_589_nm": 1.65, "refractive_index_at_589_nm_by_polarisation": {"across c": 1.65, "along c": 1.64}, "birefringence_at_long_wavelengths": 0.006, "birefringence_at_589_nm": 0.008, "abbe_number": 23, "onset_of_direct_absorption_at_1_per_μm_eV": 4.5, "onset_above_band_gap_eV": 0.05, "onset_of_direct_absorption_at_10_per_μm_eV": 4.56, "direct_absorption_at_589_nm_per_μm": 0, "efficiency_of_an_ideal_solar_cell_0.5_μm_thick_by_direct_absorption_percent": 0.0}, "ground_state": {"method": "r²SCAN", "program": "dft", "energy_above_hull_meV_per_atom": 0, "magnetic_order": "none"}, "notes_on_the_results": {"notes": ["Every transition is moved up by 1.75 eV, which makes the least direct gap 4.49 eV, as in HSE06. The band gap in HSE06 is 4.45 eV, and without phonons nothing is absorbed between the two.", "The transition across r²SCAN's least direct gap, at a point near k = (0, 0.5, 0.37), is forbidden or nearly so: its Kane energy 2|p|²/m is under 0.01 eV. No transition at that point up to 3.0 eV higher has a mean Kane energy of 1 eV. But absorption is strong just above that gap, so the transition across the least direct gap doesn't describe the edge.", "Up to 11 eV, the mean ε₂, smoothed by 0.1 eV, has peaks of 3.9 at 5.0 eV and 0.98 at 7.4 eV.", "Spin–orbit coupling, which is left out, narrows the least direct gap by 0.15 eV, and may move the onsets by as much."]}, "run_times": {"this_property": ["HSE06 single point with band energies (9 atoms, 96 k-points, bands at 4 k-points): 30 s on 16 vCPUs (AMD EPYC).", "r²SCAN single point with independent-particle optics (9 atoms, 180 k-points, 45-point k-mesh for the optics, 74 bands, k·p interpolation between the k-points): 28 s on 4 vCPUs (AMD EPYC).", "r²SCAN single point with independent-particle optics (9 atoms, 180 k-points, 1 k-point for the optics, 27 empty bands): 14 s on 4 vCPUs (AMD EPYC).", "Together these used 11 vCPU-minutes."]}}